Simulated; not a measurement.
{"formula": "RbFeTeO6", "space_group": "P312", "property": "electric field gradients and quadrupole couplings", "method": {"name": "r²SCAN+U (U = 2.5 eV on Fe)", "program": "dft", "known_error": "In our tests on 74 crystals, none a known magnet or with a U, 83 quadrupole couplings lay typically 10% from the measured ones, but small ones can be far off, and in four salts with nearly degenerate d orbitals Fe's Mössbauer splittings were mostly 1.6 to 3 times too large."}, "notes": ["The gradients are for atoms at rest. Vzz is the tensor's principal value of largest size. A coupling is the size of eQVzz/h, for the isotope's tabulated quadrupole moment Q (Stone, IAEA, INDC(NDS)-0833, 2021).", "Spin–orbit coupling is left out, which can move the gradients at and beside Te. In our tests it moved some heavy elements' by next to nothing, and Bi's in Bi₂Se₃ by over half.", "The gradients are those of the magnetic state, whose order, uneven filling of the orbitals or slight distortion can give a site a gradient or an asymmetry that the structure's symmetry forbids. Where it makes a site's atoms differ, the largest is given. An NQR line leaves out the hyperfine field of that order, which would split it.", "The remaining notes are on the crystal's structure and ground state.", "In our tests on oxides, the gap in r²SCAN with a U missed measured ones by 0.5 eV on average, and was about as often too wide as too narrow.", "r²SCAN+U can choose the wrong magnetic order, or give one to a crystal that really has none."], "caution": "Some of these results are doubtful; see the notes after them.", "values": {"sites": {"Rb": {"Vzz_1e21_V_per_m2": -7.18, "asymmetry": 0.0, "Vzz_axis": "along c", "isotope": "87Rb", "quadrupole_coupling_size_MHz": 23.2, "highest_NQR_line_MHz": 11.6}, "Fe": {"Vzz_1e21_V_per_m2": 1.14, "asymmetry": 0.0}, "Te": {"Vzz_1e21_V_per_m2": 2.85, "asymmetry": 0.0}, "O": {"Vzz_1e21_V_per_m2": -10.5, "asymmetry": 0.83, "isotope": "17O", "quadrupole_coupling_size_MHz": 6.52, "highest_NQR_line_MHz": 1.77}}}, "structure": {"cell": {"a": 5.054, "c": 6.388}, "sites": [["Rb", "1a", 0, 0, 0], ["Fe", "1d", "1/3", "2/3", 0.5], ["Te", "1f", "2/3", "1/3", 0.5], ["O", "6l", 0.0089, 0.3885, 0.3328]], "relaxed_in": "r²SCAN+U (U = 2.5 eV on Fe)", "starting_structure": "a calculated one from the Alexandria database"}, "ground_state": {"method": "r²SCAN+U", "program": "dft", "energy_above_hull_meV_per_atom": 69, "magnetic_order": "ferromagnetic", "kind_of_order_is_decided_in_this_method": false}, "notes_on_the_results": {"notes": ["Where the asymmetry is near 1, Vzz's sign and axis say little.", "The remaining notes are on the crystal's structure and ground state.", "The magnetic order is undecided, since the lowest states are too close to rank with confidence."]}, "run_times": {"this_property": ["r²SCAN+U single point with electric field gradients (9 atoms, 294 k-points, spin-polarised): 70 s on 4 vCPUs (Intel Xeon)."]}}